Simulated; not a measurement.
{"formula": "SrAgSF", "space_group": "P4/nmm", "property": "spin–orbit splittings at the band edges", "method": {"name": "r²SCAN with spin–orbit coupling", "program": "dft", "known_error": "In our tests on 11 semiconductors with no atom heavier than tellurium, r²SCAN's split-off energies were typically 5% under the measured ones (in Carrier and Wei, arXiv:cond-mat/0403409), while its gaps are usually too narrow, and its spin splittings have had only one test against measurement (Sakano et al., arXiv:1205.3005)."}, "notes": ["The bands, and so the gap, were made self-consistent with spin–orbit coupling, with no atom moved.", "The crystal has an inversion, which with time reversal keeps every level twofold, so no band's spins are split.", "The remaining notes are on the crystal's structure and ground state.", "r²SCAN puts Cu's and Ag's filled d levels too high, so such a compound's gap is typically 0.6 to 1.1 eV too narrow, and can close."], "structure": {"origin_choice": 2, "cell": {"a": 4.065, "c": 9.12}, "sites": [["Ag", "2a", 0.75, 0.25, 0], ["Sr", "2c", 0.25, 0.25, 0.345], ["S", "2c", 0.25, 0.25, 0.8066], ["F", "2b", 0.75, 0.25, 0.5]], "relaxed_in": "r²SCAN", "starting_structure": "a calculated one from the Materials Project"}, "values": {"r²SCAN_gap_without_the_coupling_eV": 1.7, "r²SCAN_gap_with_the_coupling_eV": 1.69, "valence_top_at": "Γ", "conduction_bottom_at": "Γ", "valence_spin_splitting_meV": 0, "valence_spin_splitting_coefficient_α_eV_Å": 0, "conduction_spin_splitting_meV": 0, "conduction_spin_splitting_coefficient_α_eV_Å": 0}, "ground_state": {"method": "r²SCAN", "program": "dft", "energy_above_hull_meV_per_atom": 0, "magnetic_order": "none"}, "notes_on_the_results": {"notes": ["Without the coupling, neither edge is a threefold level that lies clear of the other bands, so no split-off energy is given."]}, "run_times": {"this_property": ["r²SCAN+SOC single point with band energies (8 atoms, 64 k-points, with a search for the band edges): 47 s on 16 vCPUs (AMD EPYC)."]}}